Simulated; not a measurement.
{"formula": "AgIn2Ga9", "space_group": "P4/mmm", "property": "optical response and colour of a metal", "method": {"name": "r²SCAN", "program": "dft", "known_error": "In our tests on 21 metals, its reflectance near 633 nm missed the measured one by 4 percentage points in the median, but by 19 to 28 in copper, TiN and AuAl₂, and in an earlier test by 38 in VN."}, "notes": ["The spectrum is that of independent particles, without local fields or spin–orbit coupling. The free electrons' damping isn't calculated, but taken as 0.1 eV. The transitions between bands are smeared by 0.1 eV, and their lifetimes, which would smooth peaks and dips, are left out.", "A reflectance is a flat surface's at normal incidence, and the colour is that of its mirror reflection in daylight. They and ε are means over polarisations. The film is free-standing and has that mean ε, and the sunlight is AM1.5G. The sphere is far smaller than the wavelength, and a value for a range is a mean over photon energy.", "The lowest plasmon is taken as the first energy at which ε₁ rises through zero with an ε₂ under 2, or under 5 if that zero is sharp. The strongest peak of energy loss can lie far higher. Over 8 eV ε₁ often grazes zero, so the plasmon can be many eV wide, and another zero could have counted. Its energy hasn't been tested against measurement."], "caution": "The crystal's structure or ground state is in some doubt; see the notes after the results.", "structure": {"cell": {"a": 3.925, "c": 15.332}, "sites": [["Ag", "1a", 0, 0, 0], ["In", "2g", 0, 0, 0.3479], ["Ga", "1c", 0.5, 0.5, 0], ["Ga", "2e", 0, 0.5, 0.5], ["Ga", "2h", 0.5, 0.5, 0.2709], ["Ga", "4i", 0, 0.5, 0.1424]], "relaxed_in": "r²SCAN", "starting_structure": "a calculated one from the Alexandria database"}, "values": {"unscreened_plasma_energy_of_free_electrons_eV": 8.36, "least_unscreened_plasma_energy_over_polarisations_eV": 7.08, "polarisation_of_plasmon_and_onset": "across c", "lowest_plasmon_eV": 13.06, "interband_onset_eV": null, "reflectance_percent": {"450 nm": 87, "550 nm": 88, "633 nm": 88, "650 nm": 88}, "permittivity_at_633_nm": {"ε1": -44, "ε2": 23}, "interband_ε2": {"0.5 eV": 228, "0.75 eV": 115, "1 eV": 68, "1.25 eV": 45, "1.5 eV": 43, "2 eV": 21, "3 eV": 6.7, "5 eV": 1.9}, "plasmonic_quality_−ε1/ε2_at_633_nm": 2.0, "colour_CIELAB": {"L*": 95, "a*": -1, "b*": 0, "C*": 1}, "sunlight_absorbed_by_an_opaque_piece_percent": 12, "daylight_through_a_10_nm_film_percent": 11, "width_of_hyperbolic_range_eV": 0.0, "absorption_of_a_small_sphere_in_water_um2_per_um3": {"400 to 700 nm": 4.1, "700 to 1350 nm": 1.1}, "mean_interband_ε2_from_800_to_2500_nm": 86}, "ground_state": {"method": "r²SCAN", "program": "dft", "energy_above_hull_meV_per_atom": 137, "magnetic_order": "none"}, "notes_on_the_results": {"notes": ["The free electrons' plasma energy is 8.36 eV (8.9 across c and 7.1 along c). The plasmon is given for light polarised across c, where the crystal conducts best. With the transitions between bands, the lowest plasmon lies at 13.06 eV, where that polarisation's ε₁ rises through zero and ε₂, with the free electrons' part, is 0.21.", "For light polarised across c, the ε₂ of the transitions between bands is already over 1 at 0.3 eV, the lowest energy that is looked at, so no onset is given. A clear window, in which it stays under 1 just above the plasmon, is looked for only where the plasmon lies under 5 eV.", "At 633 nm, depending on the polarisation, it reflects 89% across c and 86% along c, a contrast of 2 points by the unrounded values.", "The absorption of a small sphere of it in water has no strong, clear peak between 0.5 and 5 eV, but rises to 73 μm² per μm³ by 5 eV. The sphere's plasmon needs ε₁ near −3.5 and a small ε₂.", "The remaining notes are on the crystal's structure and ground state.", "The crystal's relaxation moved far from the starting structure."]}, "run_times": {"this_property": ["r²SCAN single point with independent-particle optics (12 atoms, 256 k-points, 128-point k-mesh for the optics, 156 bands, k·p interpolation between the k-points): 1.7 min on 4 vCPUs (AMD EPYC)."]}}